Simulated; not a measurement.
{"formula": "Zr2TiSe6", "space_group": "C2/m", "property": "dielectric response", "method": {"name": "r²SCAN perturbation theory for the field, and r²SCAN+rVV10 finite displacements for the vibrations, at 0 K", "program": "dft", "known_error": "In our tests against measurements, in r²SCAN, electronic permittivities over 5, in transition metals' compounds, were typically 16% too high (12 crystals)."}, "notes": ["The indices and the reflectance, at normal incidence, hold well below the gap and above the vibrations, and the polarisability is by Clausius and Mossotti's relation. A single permittivity is a mean over directions, and the single index and the reflectance follow from the mean electronic permittivity. The principal indices are listed lowest first, and the birefringence is their spread.", "Tensors have x along a and y in the plane of a and b, and a Born tensor is that of the atom at its site's listed position, with a row for each direction of the field. An element's sites are numbered in the structure's order.", "The listed frequencies are harmonic, at Γ and transverse, with each degenerate set given once. Stability away from Γ wasn't calculated."], "caution": "Some of these results are doubtful; see the notes after them.", "structure": {"cell": {"a": 13.891, "b": 3.715, "c": 8.901, "beta": 106.15}, "sites": [["Zr", "4i", 0.3341, 0, 0.6718], ["Ti", "2a", 0, 0, 0], ["Se", "4i", 0.0231, 0, 0.2966], ["Se", "4i", 0.3091, 0, 0.3594], ["Se", "4i", 0.3673, 0, 0.9812]], "relaxed_in": "r²SCAN+rVV10", "starting_structure": "a calculated one from the Alexandria database"}, "values": {"static_permittivity": null, "electronic_permittivity": 13.7, "ionic_permittivity": null, "refractive_index": 3.7, "principal_refractive_indices": [2.747, 4.066, 4.122], "birefringence": 1.375, "reflectance_below_the_gap": 0.33, "electronic_polarisability_Å3_per_formula_unit": 42.6, "static_permittivity_tensor": null, "electronic_permittivity_tensor": [[9.43, 0, 3.66], [0, 17.0, 0], [3.66, 0, 14.7]], "born_charges_e": [{"site": "Zr", "mean": 5.65, "tensor": [[3.33, 0, 2.48], [0, 7.07, 0], [2.64, 0, 6.53]]}, {"site": "Ti", "mean": 5.92, "tensor": [[2.82, 0, 1.97], [0, 8.81, 0], [1.7, 0, 6.14]]}, {"site": "Se1", "mean": -2.74, "tensor": [[-1.5, 0, -1.14], [0, -3.42, 0], [-1.2, 0, -3.3]]}, {"site": "Se2", "mean": -2.93, "tensor": [[-1.71, 0, -1.18], [0, -3.64, 0], [-1.2, 0, -3.43]]}, {"site": "Se3", "mean": -2.94, "tensor": [[-1.53, 0, -1.15], [0, -4.42, 0], [-1.08, 0, -2.87]]}], "infrared_active_frequencies_cm-1": [32, 68, 87, 102, 123, 128, 153, 177, 194, 205, 269, 274], "permittivity_that_each_adds": null, "other_optical_frequencies_cm-1": [51, 80, 122, 122, 135, 145, 153, 162, 184, 198, 203, 252], "highest_polar_longitudinal_frequency_cm-1": 282}, "ground_state": {"method": "r²SCAN+rVV10", "program": "dft", "energy_above_hull_meV_per_atom": 16, "magnetic_order": "none"}, "notes_on_the_results": {"notes": ["Those differ slightly, which adds to the error of any difference between the runs, and can by itself fail a check.", "Light that passes straight through the layers has indices of 4.066 and 4.122, which differ by 0.056. The least direct gap is only 0.31 eV in r²SCAN+rVV10, whose gaps are usually too narrow, so the electronic permittivity and the figures that grow with it may be too large. In our tests r²SCAN's ε∞ was 7% above measurement in GaAs, but 29% in Cu₂O, whose band edge has d states.", "The static permittivity is too unsure to count as a result. It rests on a polar vibration so soft, at 32 cm⁻¹, that a small error in the forces would change it by more than a fifth. As calculated, the static permittivity would be 418 along b, and from 8.33 to 82.5 in the plane of a and c, with a mean of 170. The polar vibrations' mean frequency, weighted by what each adds and taken over inverse squares, is only roughly 36 cm⁻¹.", "The lowest optical vibration's kinetic energy is 80% Ti and 18% Se, and the highest one's 66% Ti, 19% Zr and 16% Se.", "With so narrow a gap the electronic permittivity can be far off.", "The structure's symmetry forbids piezoelectricity.", "The remaining notes are on the crystal's structure and ground state.", "In r²SCAN+rVV10, a gap as narrow as this crystal's is often half the real one, or less."]}, "run_times": {"this_property": ["r²SCAN+rVV10 finite-difference Γ-point phonons with their ground state, 2 runs (9 atoms): 2.6 min (200 k-points) and 6.9 min (768 k-points) on 16 vCPUs (AMD EPYC).", "r²SCAN DFPT permittivity and Born charges with their ground state (9 atoms, 200 k-points, 1,152-point k-mesh for the field's response in a reduced basis): 11 min on 16 vCPUs (AMD EPYC).", "r²SCAN DFPT permittivity and Born charges with their ground state (9 atoms, 768 k-points, further k-points of its own for the field's response): 2.6 min on 16 vCPUs (AMD EPYC).", "Together these used 6.1 vCPU-hours."]}}